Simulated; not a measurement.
{"formula": "CsBF4", "space_group": "Pnma", "property": "lattice thermal conductivity", "of": {"temperature_K": 300}, "method": {"name": "the phonons' Boltzmann equation with three-phonon, four-phonon and isotope scattering, and wave-like tunnelling between branches, on forces from r²SCAN", "program": "The DFT code, phono3py 4.13 and FourPhonon 1.3, with our own scripts for the force constants", "known_error": "In our tests near 300 K, some in PBEsol, crystals that were too anharmonic for this method or had imaginary modes came out at 0.3 to 4 times the measured value."}, "notes": ["An element's sites are numbered in the order in which the structure lists them.", "Wavevectors q are in the reciprocal axes of the conventional cell.", "The remaining notes are on the crystal's structure and ground state.", "The gap of a halide in r²SCAN is typically 25 to 35% too narrow, by our tests."], "caution": "Some of these results are doubtful; see the notes after them.", "structure": {"cell": {"a": 9.73, "b": 5.702, "c": 7.653}, "sites": [["Cs", "4c", 0.1967, 0.25, 0.1559], ["B", "4c", 0.0406, 0.25, 0.7047], ["F", "4c", 0.1237, 0.25, 0.556], ["F", "4c", 0.4013, 0.25, 0.8405], ["F", "8d", 0.0693, 0.0494, 0.806]], "relaxed_in": "r²SCAN", "starting_structure": "a measured one from the Crystallography Open Database"}, "values": {"conductivity_W_per_m_K": null}, "ground_state": {"method": "r²SCAN", "program": "dft", "energy_above_hull_meV_per_atom": 0, "magnetic_order": "none"}, "notes_on_the_results": {"notes": ["The conductivity isn't settled, since at 300 K the calculated widths of its phonons are on average 61.6% of their frequencies, counting none as over 100%, and we trust this perturbation theory only up to 8%. Without four-phonon scattering, whose calculated rates are unsure once they are so high, the mean width would be 8.1%. The fitted force constants give no imaginary phonon.", "The solution itself came to 0.68 W/(m K), as a mean over directions. That and the figures below may be far off, and count as no values. In our tests, crystals that were too anharmonic mostly came out at 0.4 to 0.9 times their measured conductivities, but CuI at 4 times. The force constants were fitted to the forces in 58 randomly displaced supercells, with Born charges found by perturbation theory with r²SCAN.", "By direction, the solution came to 0.82 W/(m K) along a, 0.57 along b and 0.65 along c.", "The heat capacity is 1.71 MJ/(m³ K). In displacements as large as classical thermal motion's, the cubic forces are 16% of the harmonic ones. The strongest bonds set that figure, which says little of a loosely held atom. Over all the modes, most of which carry little heat, the phonons' widths are on average 61.6% of their frequencies, and would be 8.1% without four-phonon scattering. Four-phonon collisions make 72% of the scattering of those that carry the heat.", "Half of the heat is carried by phonons below 22 cm⁻¹, and nine tenths below 349, in a spectrum that reaches 1150 and whose widest gap runs from 766 to 1018. Half is carried by free paths of over 0.69 nm, in modes that hold 0.78% of the heat capacity. Half is carried by phonons that are faster than 1.2 km/s, and half by those that live longer than 0.67 ps. These medians follow whichever modes still carry the heat, so more scattering can raise them.", "By frequency, in steps of 50 cm⁻¹ from zero, the shares of the heat are 75, 9, 6, 0, 0, 0, 1 and 5%, with 4% above 400. By branch, counted from the lowest at each wavevector, the first 6 carry 36, 24, 4, 3, 3 and 2%, and the other 66 together 27%.", "These are the 8 modes with the largest shares of the heat on this mesh of 315 wavevectors, each with its number of equivalent wavevectors, its frequency, speed and lifetime, and their joint share: branch 1 at q = (0, 1/9, 0), ×2, 7 cm⁻¹, 1.1 km/s, 11 ps, 5.2%; branch 2 at q = (0, 0, 1/7), ×2, 9 cm⁻¹, 1.4 km/s, 7.2 ps, 5.0%; branch 1 at q = (0, 0, 1/7), ×2, 7 cm⁻¹, 1.1 km/s, 7.0 ps, 3.4%; branch 1 at q = (1/5, 1/9, 1/7), ×8, 13 cm⁻¹, 1.2 km/s, 1.8 ps, 3.1%; branch 2 at q = (1/5, 0, 0), ×2, 11 cm⁻¹, 1.6 km/s, 2.5 ps, 2.8%; branch 2 at q = (0, 1/9, 1/7), ×4, 14 cm⁻¹, 1.5 km/s, 1.6 ps, 2.6%; branch 1 at q = (1/5, 1/9, 0), ×4, 11 cm⁻¹, 1.1 km/s, 2.6 ps, 2.4%; branch 2 at q = (1/5, 0, 1/7), ×4, 14 cm⁻¹, 1.5 km/s, 1.5 ps, 2.4%. The modes nearest Γ also stand for the longer waves that the mesh misses, so their shares, and those of the lowest frequencies, depend on the mesh. The four-phonon rates are sampled at random, so the lifetime and share of a mode that is scattered mostly that way can be far off.", "It would be the same with one isotope of each element, and the same by relaxation times. Tunnelling between modes gives 96% of it, or 0.65 W/(m K), which is left out of the shares of the heat above. In grains of 100 nm, whose walls scatter every phonon, it is 0.68 W/(m K), or 100% as much. That includes 0.65 W/(m K) of tunnelling, which was calculated again with the walls' scattering added to the modes' widths. Of the heat in those grains, tunnelling aside, half is carried below 22 cm⁻¹ and nine tenths below 349, and the lowest three branches carry 64%. With tunnelling, the conductivity within such a grain is 0.82 W/(m K) along a, 0.56 along b and 0.65 along c. Tunnelling isn't calculated again for the mean value with one isotope of each element, but is held at 0.65 W/(m K). No value is given without four-phonon scattering, since it came out over three times as high or unphysical, as can happen where a mode has almost no three-phonon decay on the mesh.", "By the fitted force constants, the lowest optical mode at Γ is 23 cm⁻¹, with 72% of its kinetic energy on F (38% on F1 and 32% on F2) and 23% on Cs; and the lowest mode of the waves that double the cell, at q = (1/2, 0, 0), is 22 cm⁻¹, moving the atoms mostly along c, with 58% of its kinetic energy on Cs and 38% on F (15% on F1 and 13% on F3). Under 40 cm⁻¹ the fit can be off by tens of cm⁻¹, and can hide a weak instability. A mode can be low because its atoms are heavy, so these shares needn't show which atom is held most loosely.", "At 300 K its phonons are strongly damped. Heat then also shifts their frequencies, which is left out, and can change the value by a third or more. The widths and the four-phonon share may be too high, and the conductivity too low, since the crystal has stiff bonds, with phonons up to 1150 cm⁻¹, and where such bonds swing, as in a molecular ion, this method can overstate four-phonon scattering.", "In its harmonic spectrum, by frozen waves, a mode at Γ or on the zone's boundary is too soft, beside the calculation's noise, to be sure of its frequency or that it's real.", "The remaining notes are on the crystal's structure and ground state.", "Learned potentials relaxed some other structures of this formula and put them higher, and DFT didn't calculate them, so one may still be lower."]}, "run_times": {"this_property": ["Drawing of randomly displaced supercells: 2 s on 4 vCPUs (AMD EPYC).", "r²SCAN single point, 62 runs: from 6 s (72 atoms, 3 k-points) to 34 s (120 atoms, 6 k-points) on 16 vCPUs (AMD EPYC), summing to 15 min.", "r²SCAN DFPT permittivity and Born charges with their ground state (24 atoms, 24 k-points, further k-points of its own for the field's response): 13 s on 16 vCPUs (AMD EPYC).", "phono3py and FourPhonon, phonon Boltzmann transport with three-phonon scattering and randomly sampled four-phonon processes, after a fit of force constants to given forces (24 atoms, 315 three-phonon q-points): 5.1 min on 16 vCPUs (AMD EPYC).", "Together these used 5.5 vCPU-hours."]}}